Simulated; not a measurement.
{"formula": "TlBr", "space_group": "Pm-3m", "property": "spin–orbit splittings at the band edges", "method": {"name": "r²SCAN with spin–orbit coupling", "program": "dft", "known_error": "In our tests on 11 semiconductors with no atom heavier than tellurium, r²SCAN's split-off energies were typically 5% under the measured ones (in Carrier and Wei, arXiv:cond-mat/0403409), while its gaps are usually too narrow, and its spin splittings have had only one test against measurement (Sakano et al., arXiv:1205.3005)."}, "notes": ["The bands, and so the gap, were made self-consistent with spin–orbit coupling, with no atom moved.", "The crystal has an inversion, which with time reversal keeps every level twofold, so no band's spins are split.", "The remaining notes are on the crystal's structure and ground state.", "Without spin–orbit coupling, the gap in r²SCAN+rVV10 of a halide of Tl or Pb is typically about 10% too narrow.", "With spin–orbit coupling a gap in r²SCAN+rVV10 is usually too narrow, so it needn't be nearer the real one than the gap without."], "values": {"r²SCAN_gap_without_the_coupling_eV": 2.23, "r²SCAN_gap_with_the_coupling_eV": 1.46, "valence_top_at": "X", "conduction_bottom_at": "R", "valence_spin_splitting_meV": 0, "valence_spin_splitting_coefficient_α_eV_Å": 0, "conduction_spin_splitting_meV": 0, "conduction_spin_splitting_coefficient_α_eV_Å": 0}, "measured": ["The measured band gap is 2.63 eV, an indirect gap, as the indirect exciton's energy, at an unstated temperature, from luminescence excitation spectra, on a single crystal, taken here to be of the form with space group Pm-3m (Shimizu et al., Journal of the Physical Society of Japan, 1974).", "A measured gap includes the effects of vibrations and of spin–orbit coupling, which usually narrow it, and an optical one is lower again by the exciton's binding. Where the gap is indirect, a value that isn't said to be direct or indirect may be the lowest direct gap.", "Measured: band gap 2.68 eV (cubic, 298 K).", "Measured: band gap 2.7 eV (CsCl type, approximate)."], "structure": {"cell": {"a": 3.946}, "sites": [["Tl", "1a", 0, 0, 0], ["Br", "1b", 0.5, 0.5, 0.5]], "relaxed_in": "r²SCAN+rVV10", "starting_structure": "a measured one from the Crystallography Open Database"}, "ground_state": {"method": "r²SCAN+rVV10", "program": "dft", "energy_above_hull_meV_per_atom": 0, "magnetic_order": "none"}, "notes_on_the_results": {"notes": ["Without the coupling, the valence edge at X has three levels within 968 meV. With it, the second pair of levels there lies 840 meV lower than the first, and the third 1.23 eV lower. The closest fit to one threefold level has a split-off energy of 509 meV. That doesn't count as a value, since levels so far apart may be unrelated, and fit by chance.", "Without the coupling, the conduction edge isn't a threefold level that lies clear of the other bands, so it gets no split-off energy."]}, "run_times": {"this_property": ["r²SCAN single point, 2 runs (2 atoms): 6 s (128 k-points) and 6 s (686 k-points) on 4 vCPUs (Intel Xeon).", "r²SCAN single point with band energies, 2 runs (2 atoms, 128 k-points): 3 s (bands at 6 k-points) and 8 s (bands at 45 k-points) on 4 vCPUs (Intel Xeon).", "r²SCAN+SOC single point with band energies (2 atoms, 128 k-points, with a search for the band edges over many further k-points): 3 s on 4 vCPUs (Intel Xeon).", "Together these used 1.7 vCPU-minutes."]}}